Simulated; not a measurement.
{"material": "PdSi on AlGaSb₂(110)", "family": "semiconductors under one contact", "design": {"semiconductor": "AlGaSb2", "face": "(110)", "contact": "PdSi"}, "name": "PdSi on AlGaSb₂(110)", "semiconductor": "AlGaSb2", "semiconductor_face": "(110)", "contact": "PdSi", "contact_structure": "MnP type", "contact_space_group": "Pnma", "spin": "none, so any magnetic order is left out", "terminating_element": null, "segregated_element": null, "method": "Periodic cells of alternating semiconductor and contact, each with two interfaces and its own orientation of the contact, which takes the strain. The learned potential PET-MAD chose each cell's endings and arrangement. Our DFT code then relaxed all but the semiconductor's middle in r²SCAN (PAW, 480 eV). A barrier joins r²SCAN's Fermi level to the bulk's HSE06 band edges through the electrostatic potential in that middle, with spin–orbit coupling in the valence edge. It and the interface energy are means of the cell's two interfaces. The interface energy is against the bulk semiconductor and the strained contact, whose strain energy is the learned potential's, at the chemical potentials given, which are in the middle of any range that is left free, and against the pure element for any added atoms. That with no reservoir has each cell at the potentials that favour it least, of those that the two crystals allow with the difference between the two mixed elements held as given. A relaxation has settled once its forces are under 0.12 eV/Å and the next step promises under 0.03 eV, or once they are under 0.35 eV/Å and two steps have gained under 0.03 eV.", "check_against_measurements": {"summary": "The calculated electron barriers were compared with 84 published values, for cleanly laid metals and a few silicides on 16 semiconductors, and their difference between two semiconductors under one contact was 0.42 eV off (root mean square), or 0.38 eV without two partly finished cases. Diamond, SiC, GaN and ZnO were then set aside, as their barriers had been 0.6 to 1.2 eV off in separate checks of changing the contact, and on the other eleven it was 0.30 eV off, against 0.58 eV for predicting none, with barriers that were 0.16 eV too low on average, and nearly 0.4 eV on ZnS, ZnTe and CdTe. The difference between two contacts on one III–V crystal was worse than predicting none, and so was that between two nitrides or other such compounds on Si or Ge. On Ge, counting a later comparison, six of the seven contacts that were calculated under 0.35 eV measure 0.49 to 0.60. The ordered alloys, InAs, GaSb, AlSb, AlP, BP, BAs, BeTe, CdSe, the polar faces of CdS, compound contacts on any of these but Si and Ge, hole barriers, interface energies and the effect of changing the face are unchecked.", "properties": {"electron barrier": {"bar": "missed, with an error in a change of 0.42 eV, against a bar of 0.40 and 1.50 for predicting no change, once two partly finished cases are counted", "least_change_taken_as_resolved": "0.45 eV"}}, "failed": {"a barrier's change between two contacts on one III–V crystal": "an error in a change of 0.22 eV, against a bar of 0.40 and 0.17 for predicting no change", "a barrier's change between two nitrides or other such compounds on Si or Ge": "an error in a change of 0.36 eV, against a bar of 0.40 and 0.26 for predicting no change"}}, "notes": ["every interface is clean and at 0 K; the search lets the outer 3 to 4 Å of each crystal mix, which for a reactive metal can take up most or all of the contact, as that may be only 11 Å thick", "the search is short and can miss the lowest arrangement, and the barriers have no image lowering or band bending", "the k-mesh is shifted to leave out the zone's centre, so states at a band's very edge aren't sampled; a negative barrier means that the Fermi level lies in the band, and its size is rough", "VASP supplied the band edges' small steps from the k-mesh to the true extrema, and the spin–orbit shift", "the two mixed elements' chemical potentials differ as the energies of formation of AlSb and GaSb do, or as nearly as the contact allows", "AlGaSb₂ is an ordered crystal, which stands for the alloy with equal parts", "a parent compound's calculated gap is 0.2 to 0.4 eV too narrow, so this crystal's is probably narrower than the real alloy's"], "caution": "Some of these results are doubtful; see the notes after them.", "electron_barrier_eV": 0.48, "hole_barrier_eV": 0.37, "hse06_band_gap_eV": 0.85, "interface_energy_J_per_m2": 0.41, "interface_energy_with_no_reservoir_J_per_m2": 0.89, "values_are": "means over the cells", "cells_without_a_result": 0, "barrier_standard_error_eV": 0.07, "barrier_standard_error_is": "from the 0.14 eV by which such a contact's cells usually scatter", "chemical_potentials_against_the_elements_eV": {"Al": -0.3, "Ga": -0.23, "Sb": -0.23, "Pd": -0.51, "Si": -0.51}, "cells": [{"contact_face": "(100)", "contact_strains_percent": [1.0, 0.4], "area_angstrom2": 107.2, "formula": "Al28Ga24Pd64Sb52Si50", "electron_barrier_eV": 0.34, "hole_barrier_eV": 0.51, "interface_energy_J_per_m2": 0.42, "rough_electron_barriers_at_the_semiconductors_upper_and_lower_faces_from_the_field_in_its_middle_eV": [0.28, 0.41], "k_mesh": [4, 2, 1], "largest_force_eV_per_angstrom": 0.087, "relaxation_settled": true, "thickest_mixed_layer_angstrom": 0.6, "contact_atoms": 114, "contact_atoms_over_3.6_angstrom_from_the_semiconductors": 77, "structure_from_the_learned_potential": {"lattice_angstrom": [[0.0, 6.152, 0.0], [-17.433, 0.0, 0.0], [-4.872, 2.078, 43.632]], "species": ["Pd", "Pd", "Pd", "Pd", "Pd", "Pd", "Pd", "Pd", "Pd", "Pd", "Si", "Si", "Si", "Si", "Si", "Si", "Si", "Si", "Si", "Si", "Pd", "Pd", "Pd", "Pd", "Pd", "Pd", "Pd", "Pd", "Pd", "Pd", "Al", "Al", "Al", "Al", "Pd", "Pd", "Sb", "Sb", "Sb", "Sb", "Sb", "Sb", "Ga", "Sb", "Ga", "Ga", "Sb", "Ga", "Al", "Sb", "Sb", "Al", "Al", "Al", "Sb", "Sb", "Sb", "Sb", "Ga", "Sb", "Ga", "Sb", "Ga", "Ga", "Sb", "Al", "Sb", "Al", "Sb", "Al", "Sb", "Al", "Ga", "Sb", "Ga", "Sb", "Ga", "Sb", "Ga", "Sb", "Sb", "Al", "Sb", "Al", "Sb", "Al", "Sb", "Al", "Ga", "Sb", "Ga", "Sb", "Ga", "Sb", "Ga", "Sb", "Sb", "Al", "Sb", "Al", "Sb", "Al", "Sb", "Al", "Ga", "Sb", "Ga", "Sb", "Ga", "Sb", "Ga", "Sb", "Sb", "Sb", "Sb", "Al", "Al", "Al", "Sb", "Al", "Ga", "Ga", "Ga", "Sb", "Ga", "Sb", "Sb", "Sb", "Sb", "Sb", "Sb", "Sb", "Pd", "Pd", "Al", "Al", "Al", "Al", "Pd", "Pd", "Pd", "Pd", "Pd", "Pd", "Pd", "Pd", "Pd", "Pd", "Si", "Si", "Si", "Si", "Si", "Si", "Si", "Si", "Si", "Si", "Pd", "Pd", "Pd", "Pd", "Pd", "Pd", "Pd", "Pd", "Pd", "Pd", "Si", "Si", "Si", "Si", "Si", "Si", "Si", "Si", "Si", "Si", "Pd", "Pd", "Pd", "Pd", "Pd", "Pd", "Pd", "Pd", "Pd", "Pd", "Si", "Si", "Si", "Si", "Si", "Si", "Si", "Si", "Si", "Si", "Pd", "Pd", "Pd", "Pd", "Pd", "Pd", "Pd", "Pd", "Pd", "Pd", "Si", "Si", "Si", "Si", "Si", "Si", "Si", "Si", "Si", "Si"], "cartesian_positions_angstrom": [[-12.101, 3.559, -18.864], [-8.572, 3.534, -18.875], [-5.136, 3.531, -18.816], [-10.307, 1.216, -18.827], [-6.842, 1.211, -18.81], [-1.654, 3.535, -18.738], [-3.405, 1.185, -18.738], [-15.572, 3.54, -18.715], [-17.325, 1.173, -18.697], [-13.877, 1.169, -18.701], [-10.31, 5.024, -17.936], [-6.886, 5.102, -17.87], [-3.434, 4.984, -17.767], [-17.327, 4.959, -17.667], [-13.77, 4.981, -17.689], [-12.065, 1.922, -17.109], [-1.611, 1.889, -16.902], [-15.593, 1.881, -16.87], [-5.131, 1.964, -16.836], [-8.701, 1.997, -16.879], [-8.531, 4.389, -16.273], [-5.373, 4.363, -16.19], [-11.863, 4.222, -16.176], [-10.414, 0.477, -16.134], [-1.725, 4.293, -16.046], [-3.383, 0.485, -16.012], [-15.482, 4.312, -16.019], [-6.958, 0.648, -16.013], [-17.331, 0.452, -15.947], [-13.683, 0.545, -15.904], [-7.104, 2.993, -14.786], [-12.122, 2.133, -14.568], [-2.286, 2.346, -14.462], [-15.048, 2.303, -14.425], [-9.566, 2.425, -14.447], [-4.902, 2.136, -14.364], [-3.855, 4.712, -14.107], [-17.357, 4.427, -14.091], [-13.46, 4.62, -14.076], [-9.731, 5.02, -14.063], [-6.501, 1.659, -12.174], [-10.928, 1.696, -12.062], [-8.701, 0.147, -11.972], [-2.059, 1.504, -11.948], [-4.301, 0.084, -11.913], [-17.407, 6.028, -11.926], [-15.293, 1.465, -11.926], [-13.069, 6.165, -11.853], [-6.535, 3.084, -9.877], [-8.691, 4.668, -9.848], [-4.365, 4.61, -9.805], [-2.174, 3.088, -9.799], [-10.887, 3.163, -9.816], [-15.26, 3.076, -9.794], [0.005, 4.584, -9.723], [-13.083, 4.614, -9.726], [-6.538, 1.563, -7.668], [-10.87, 1.561, -7.666], [-4.374, 6.151, -7.623], [-2.194, 1.536, -7.633], [-8.7, 6.158, -7.625], [-15.248, 1.541, -7.623], [-0.004, 6.174, -7.595], [-13.06, 0.037, -7.586], [-13.075, 4.62, -5.448], [-15.254, 3.076, -5.448], [-8.716, 4.62, -5.448], [-10.896, 3.076, -5.448], [-4.358, 4.62, -5.448], [-6.537, 3.076, -5.448], [0.0, 4.62, -5.448], [-2.179, 3.076, -5.448], [-13.075, 0.0, -3.269], [-15.254, 1.532, -3.269], [-8.716, 0.0, -3.269], [-10.896, 1.532, -3.269], [-4.358, 0.0, -3.269], [-6.537, 1.532, -3.269], [0.0, 0.0, -3.269], [-2.179, 1.532, -3.269], [-13.075, 4.62, -1.09], [-15.254, 3.076, -1.09], [-8.716, 4.62, -1.09], [-10.896, 3.076, -1.09], [-4.358, 4.62, -1.09], [-6.537, 3.076, -1.09], [0.0, 4.62, -1.09], [-2.179, 3.076, -1.09], [-13.075, 0.0, 1.09], [-15.254, 1.532, 1.09], [-8.716, 0.0, 1.09], [-10.896, 1.532, 1.09], [-4.358, 0.0, 1.09], [-6.537, 1.532, 1.09], [0.0, 0.0, 1.09], [-2.179, 1.532, 1.09], [-13.075, 4.62, 3.269], [-15.254, 3.076, 3.269], [-8.716, 4.62, 3.269], [-10.896, 3.076, 3.269], [-4.358, 4.62, 3.269], [-6.537, 3.076, 3.269], [0.0, 4.62, 3.269], [-2.179, 3.076, 3.269], [-13.075, 0.0, 5.448], [-15.254, 1.532, 5.448], [-8.716, 0.0, 5.448], [-10.896, 1.532, 5.448], [-4.358, 0.0, 5.448], [-6.537, 1.532, 5.448], [0.0, 0.0, 5.448], [-2.179, 1.532, 5.448], [-8.717, 4.558, 7.542], [-4.338, 4.552, 7.545], [-0.037, 4.571, 7.585], [-6.527, 3.086, 7.608], [-15.272, 3.089, 7.643], [-10.931, 3.078, 7.642], [-13.076, 4.633, 7.657], [-2.169, 3.011, 7.675], [-8.589, 0.095, 9.524], [-4.394, 0.091, 9.525], [-13.084, 0.069, 9.808], [-15.396, 1.462, 9.801], [-0.102, 6.034, 9.787], [-6.484, 1.66, 9.856], [-10.694, 1.632, 9.915], [-2.216, 1.517, 9.939], [-13.314, 4.214, 11.792], [-17.229, 4.236, 11.831], [-8.338, 4.937, 11.84], [-4.547, 4.99, 11.878], [-12.047, 0.726, 12.095], [-16.869, 1.655, 12.219], [-14.351, 1.557, 12.368], [-2.786, 1.835, 12.597], [-6.406, 1.853, 12.606], [-10.02, 2.044, 12.634], [-6.461, 5.653, 13.668], [-4.596, 3.198, 13.732], [-10.003, 5.679, 13.754], [-2.877, 5.702, 13.789], [-8.194, 3.221, 13.761], [-11.897, 3.286, 13.84], [-15.23, 3.392, 13.874], [-1.218, 3.324, 13.88], [-13.641, 5.711, 13.935], [-16.954, 5.675, 13.968], [-1.169, 1.039, 14.635], [-15.338, 1.056, 14.758], [-4.668, 0.919, 14.617], [-11.802, 0.938, 14.658], [-8.249, 0.924, 14.614], [-10.064, 3.977, 15.471], [-2.936, 4.011, 15.551], [-6.458, 3.986, 15.505], [-13.555, 4.024, 15.644], [-16.966, 4.033, 15.671], [-6.479, 0.19, 16.428], [-10.02, 0.189, 16.472], [-2.986, 0.194, 16.529], [-4.714, 2.549, 16.494], [-11.768, 2.548, 16.536], [-8.263, 2.552, 16.48], [-13.504, 0.23, 16.589], [-1.265, 2.546, 16.601], [-15.26, 2.57, 16.632], [-16.982, 0.234, 16.638], [-11.735, 4.91, 17.488], [-15.238, 4.932, 17.576], [-1.29, 4.901, 17.551], [-4.751, 4.891, 17.455], [-8.236, 4.897, 17.423], [-9.966, 1.824, 18.282], [-13.471, 1.842, 18.379], [-16.992, 1.84, 18.433], [-3.039, 1.813, 18.348], [-6.494, 1.812, 18.261], [-9.944, 5.629, 19.255], [-13.46, 5.629, 19.304], [-16.999, 5.622, 19.348], [-3.059, 5.622, 19.32], [-6.494, 5.629, 19.264], [-11.692, 3.289, 19.293], [-15.222, 3.293, 19.364], [-1.326, 3.284, 19.366], [-4.785, 3.28, 19.301], [-8.215, 3.284, 19.268], [-11.689, 0.937, 20.243], [-15.226, 0.934, 20.293], [-1.324, 0.937, 20.316], [-4.788, 0.95, 20.282], [-8.216, 0.95, 20.243], [-9.948, 4.02, 21.087], [-13.451, 4.007, 21.107], [-16.998, 4.005, 21.152], [-3.067, 4.012, 21.154], [-6.504, 4.026, 21.114], [-9.95, 0.21, 22.048], [-13.447, 0.217, 22.034], [-16.995, 0.214, 22.07], [-3.061, 0.202, 22.118], [-6.508, 0.2, 22.1], [-11.69, 2.551, 22.052], [-15.224, 2.556, 22.088], [-1.322, 2.552, 22.139], [-4.797, 2.547, 22.128], [-8.224, 2.552, 22.086], [-11.702, 4.902, 23.005], [-15.204, 4.917, 23.006], [-1.313, 4.891, 23.089], [-4.782, 4.888, 23.121], [-8.246, 4.887, 23.077], [-9.979, 1.821, 23.882], [-13.439, 1.837, 23.835], [-16.981, 1.854, 23.874], [-3.053, 1.799, 23.944], [-6.518, 1.816, 23.943]]}, "structure_relaxed_in_r2scan": {"lattice_angstrom": [[0.0, 6.152, 0.0], [-17.433, 0.0, 0.0], [-4.878, 2.1, 43.613]], "species": ["Pd", "Pd", "Pd", "Pd", "Pd", "Pd", "Pd", "Pd", "Pd", "Pd", "Si", "Si", "Si", "Si", "Si", "Si", "Si", "Si", "Si", "Si", "Pd", "Pd", "Pd", "Pd", "Pd", "Pd", "Pd", "Pd", "Pd", "Pd", "Al", "Al", "Al", "Al", "Pd", "Pd", "Sb", "Sb", "Sb", "Sb", "Sb", "Sb", "Ga", "Sb", "Ga", "Ga", "Sb", "Ga", "Al", "Sb", "Sb", "Al", "Al", "Al", "Sb", "Sb", "Sb", "Sb", "Ga", "Sb", "Ga", "Sb", "Ga", "Ga", "Sb", "Al", "Sb", "Al", "Sb", "Al", "Sb", "Al", "Ga", "Sb", "Ga", "Sb", "Ga", "Sb", "Ga", "Sb", "Sb", "Al", "Sb", "Al", "Sb", "Al", "Sb", "Al", "Ga", "Sb", "Ga", "Sb", "Ga", "Sb", "Ga", "Sb", "Sb", "Al", "Sb", "Al", "Sb", "Al", "Sb", "Al", "Ga", "Sb", "Ga", "Sb", "Ga", "Sb", "Ga", "Sb", "Sb", "Sb", "Sb", "Al", "Al", "Al", "Sb", "Al", "Ga", "Ga", "Ga", "Sb", "Ga", "Sb", "Sb", "Sb", "Sb", "Sb", "Sb", "Sb", "Pd", "Pd", "Al", "Al", "Al", "Al", "Pd", "Pd", "Pd", "Pd", "Pd", "Pd", "Pd", "Pd", "Pd", "Pd", "Si", "Si", "Si", "Si", "Si", "Si", "Si", "Si", "Si", "Si", "Pd", "Pd", "Pd", "Pd", "Pd", "Pd", "Pd", "Pd", "Pd", "Pd", "Si", "Si", "Si", "Si", "Si", "Si", "Si", "Si", "Si", "Si", "Pd", "Pd", "Pd", "Pd", "Pd", "Pd", "Pd", "Pd", "Pd", "Pd", "Si", "Si", "Si", "Si", "Si", "Si", "Si", "Si", "Si", "Si", "Pd", "Pd", "Pd", "Pd", "Pd", "Pd", "Pd", "Pd", "Pd", "Pd", "Si", "Si", "Si", "Si", "Si", "Si", "Si", "Si", "Si", "Si"], "cartesian_positions_angstrom": [[-12.082, 3.552, -18.842], [-8.549, 3.534, -18.887], [-5.146, 3.524, -18.825], [-10.298, 1.185, -18.826], [-6.829, 1.183, -18.81], [-1.678, 3.526, -18.73], [-3.416, 1.14, -18.724], [-15.544, 3.542, -18.71], [-17.326, 1.154, -18.691], [-13.865, 1.138, -18.686], [-10.292, 5.002, -17.918], [-6.885, 5.092, -17.868], [-3.46, 4.949, -17.706], [-17.334, 4.925, -17.657], [-13.726, 4.931, -17.605], [-12.035, 1.9, -17.073], [-1.611, 1.884, -16.867], [-15.608, 1.883, -16.86], [-5.155, 1.953, -16.845], [-8.682, 2.004, -16.88], [-8.51, 4.374, -16.279], [-5.406, 4.344, -16.19], [-11.774, 4.183, -16.145], [-10.345, 0.472, -16.128], [-1.716, 4.293, -16.028], [-3.397, 0.488, -16.0], [-15.51, 4.291, -16.006], [-6.957, 0.643, -16.013], [-17.327, 0.429, -15.959], [-13.73, 0.544, -15.914], [-7.183, 2.937, -14.744], [-12.182, 2.102, -14.574], [-2.356, 2.372, -14.466], [-14.976, 2.314, -14.426], [-9.674, 2.54, -14.522], [-4.954, 2.173, -14.396], [-3.876, 4.724, -14.104], [-17.367, 4.392, -14.078], [-13.442, 4.631, -14.108], [-9.582, 5.105, -14.046], [-6.481, 1.658, -12.161], [-10.921, 1.709, -12.091], [-8.693, 0.182, -11.911], [-2.056, 1.526, -11.958], [-4.284, 0.081, -11.921], [-17.416, 6.038, -11.95], [-15.296, 1.464, -11.938], [-13.061, 6.16, -11.885], [-6.519, 3.098, -9.878], [-8.704, 4.658, -9.826], [-4.348, 4.63, -9.788], [-2.165, 3.094, -9.797], [-10.915, 3.154, -9.827], [-15.26, 3.077, -9.803], [0.008, 4.6, -9.732], [-13.094, 4.633, -9.732], [-6.538, 1.556, -7.666], [-10.878, 1.552, -7.662], [-4.368, 6.158, -7.617], [-2.187, 1.53, -7.628], [-8.704, 6.158, -7.625], [-15.252, 1.538, -7.621], [0.0, 6.171, -7.603], [-13.067, 0.036, -7.591], [-13.075, 4.62, -5.448], [-15.254, 3.076, -5.448], [-8.716, 4.62, -5.448], [-10.896, 3.076, -5.448], [-4.358, 4.62, -5.448], [-6.537, 3.076, -5.448], [0.0, 4.62, -5.448], [-2.179, 3.076, -5.448], [-13.075, 0.0, -3.269], [-15.254, 1.532, -3.269], [-8.716, 0.0, -3.269], [-10.896, 1.532, -3.269], [-4.358, 0.0, -3.269], [-6.537, 1.532, -3.269], [0.0, 0.0, -3.269], [-2.179, 1.532, -3.269], [-13.075, 4.62, -1.09], [-15.254, 3.076, -1.09], [-8.716, 4.62, -1.09], [-10.896, 3.076, -1.09], [-4.358, 4.62, -1.09], [-6.537, 3.076, -1.09], [0.0, 4.62, -1.09], [-2.179, 3.076, -1.09], [-13.075, 0.0, 1.09], [-15.254, 1.532, 1.09], [-8.716, 0.0, 1.09], [-10.896, 1.532, 1.09], [-4.358, 0.0, 1.09], [-6.537, 1.532, 1.09], [0.0, 0.0, 1.09], [-2.179, 1.532, 1.09], [-13.075, 4.62, 3.269], [-15.254, 3.076, 3.269], [-8.716, 4.62, 3.269], [-10.896, 3.076, 3.269], [-4.358, 4.62, 3.269], [-6.537, 3.076, 3.269], [0.0, 4.62, 3.269], [-2.179, 3.076, 3.269], [-13.075, 0.0, 5.448], [-15.254, 1.532, 5.448], [-8.716, 0.0, 5.448], [-10.896, 1.532, 5.448], [-4.358, 0.0, 5.448], [-6.537, 1.532, 5.448], [0.0, 0.0, 5.448], [-2.179, 1.532, 5.448], [-8.717, 4.534, 7.532], [-4.347, 4.524, 7.521], [-0.023, 4.586, 7.596], [-6.532, 3.051, 7.633], [-15.266, 3.071, 7.677], [-10.94, 3.062, 7.651], [-13.072, 4.626, 7.648], [-2.156, 3.015, 7.677], [-8.61, 0.054, 9.512], [-4.4, 0.047, 9.49], [-13.082, 0.045, 9.812], [-15.386, 1.42, 9.818], [-0.12, 6.038, 9.826], [-6.495, 1.594, 9.877], [-10.678, 1.618, 9.916], [-2.255, 1.491, 9.913], [-13.244, 4.214, 11.8], [-17.328, 4.258, 11.825], [-8.326, 4.939, 11.873], [-4.519, 4.955, 11.886], [-12.046, 0.776, 12.083], [-16.858, 1.724, 12.292], [-14.347, 1.645, 12.361], [-2.771, 1.82, 12.588], [-6.412, 1.904, 12.654], [-9.997, 2.002, 12.65], [-6.437, 5.67, 13.667], [-4.552, 3.194, 13.751], [-10.023, 5.7, 13.759], [-2.866, 5.723, 13.793], [-8.23, 3.236, 13.783], [-11.852, 3.269, 13.867], [-15.233, 3.447, 13.893], [-1.264, 3.32, 13.897], [-13.607, 5.749, 13.916], [-17.002, 5.701, 13.95], [-1.182, 1.054, 14.668], [-15.364, 1.087, 14.673], [-4.659, 0.924, 14.613], [-11.801, 0.945, 14.681], [-8.241, 0.923, 14.598], [-10.058, 3.973, 15.472], [-2.936, 4.017, 15.565], [-6.447, 3.987, 15.489], [-13.56, 4.038, 15.595], [-16.95, 4.048, 15.627], [-6.479, 0.179, 16.422], [-10.006, 0.18, 16.464], [-2.977, 0.198, 16.519], [-4.723, 2.558, 16.5], [-11.789, 2.573, 16.547], [-8.242, 2.56, 16.483], [-13.523, 0.227, 16.575], [-1.23, 2.582, 16.617], [-15.271, 2.595, 16.616], [-16.966, 0.231, 16.632], [-11.745, 4.936, 17.492], [-15.238, 4.957, 17.602], [-1.279, 4.935, 17.57], [-4.754, 4.915, 17.476], [-8.224, 4.919, 17.442], [-9.962, 1.847, 18.242], [-13.479, 1.864, 18.353], [-16.989, 1.865, 18.42], [-3.034, 1.841, 18.312], [-6.485, 1.849, 18.227], [-9.944, 5.659, 19.237], [-13.45, 5.65, 19.283], [-17.012, 5.649, 19.337], [-3.075, 5.656, 19.314], [-6.482, 5.669, 19.265], [-11.687, 3.286, 19.276], [-15.216, 3.298, 19.355], [-1.34, 3.294, 19.366], [-4.771, 3.29, 19.313], [-8.219, 3.293, 19.264], [-11.683, 0.929, 20.268], [-15.228, 0.927, 20.31], [-1.34, 0.94, 20.342], [-4.788, 0.958, 20.31], [-8.216, 0.954, 20.254], [-9.937, 4.017, 21.046], [-13.446, 4.002, 21.065], [-17.004, 4.009, 21.12], [-3.074, 4.015, 21.134], [-6.502, 4.034, 21.071], [-9.913, 0.213, 22.039], [-13.458, 0.216, 22.019], [-17.005, 0.217, 22.067], [-3.075, 0.205, 22.126], [-6.516, 0.198, 22.097], [-11.678, 2.576, 22.038], [-15.236, 2.581, 22.087], [-1.325, 2.581, 22.149], [-4.821, 2.58, 22.131], [-8.193, 2.585, 22.089], [-11.694, 4.923, 22.986], [-15.207, 4.938, 23.012], [-1.31, 4.916, 23.115], [-4.789, 4.924, 23.162], [-8.247, 4.903, 23.108], [-9.98, 1.838, 23.844], [-13.434, 1.862, 23.79], [-16.983, 1.87, 23.852], [-3.062, 1.824, 23.931], [-6.519, 1.829, 23.936]]}}, {"contact_face": "(100)", "contact_strains_percent": [0.4, -5.3], "area_angstrom2": 80.4, "formula": "Al19Ga17Pd49Sb34Si40", "electron_barrier_eV": 0.41, "hole_barrier_eV": 0.44, "interface_energy_J_per_m2": 0.41, "rough_electron_barriers_at_the_semiconductors_upper_and_lower_faces_from_the_field_in_its_middle_eV": [0.27, 0.55], "k_mesh": [4, 2, 1], "largest_force_eV_per_angstrom": 0.081, "relaxation_settled": true, "thickest_mixed_layer_angstrom": 0.5, "contact_atoms": 89, "contact_atoms_over_3.6_angstrom_from_the_semiconductors": 62, "structure_from_the_learned_potential": {"lattice_angstrom": [[0.0, 6.152, 0.0], [-13.075, 0.0, 0.0], [0.563, -1.669, 40.469]], "species": ["Pd", "Pd", "Pd", "Pd", "Pd", "Pd", "Pd", "Pd", "Si", "Si", "Si", "Si", "Si", "Si", "Si", "Si", "Pd", "Pd", "Pd", "Pd", "Pd", "Pd", "Pd", "Pd", "Al", "Ga", "Ga", "Sb", "Al", "Al", "Al", "Sb", "Sb", "Sb", "Sb", "Sb", "Sb", "Ga", "Ga", "Ga", "Sb", "Al", "Sb", "Al", "Sb", "Al", "Ga", "Sb", "Ga", "Sb", "Ga", "Sb", "Sb", "Al", "Sb", "Al", "Sb", "Al", "Ga", "Sb", "Ga", "Sb", "Ga", "Sb", "Sb", "Al", "Sb", "Al", "Sb", "Al", "Ga", "Sb", "Ga", "Sb", "Ga", "Sb", "Sb", "Sb", "Al", "Al", "Al", "Sb", "Ga", "Ga", "Sb", "Sb", "Sb", "Ga", "Sb", "Sb", "Sb", "Pd", "Al", "Al", "Al", "Pd", "Pd", "Pd", "Pd", "Pd", "Pd", "Pd", "Pd", "Si", "Si", "Si", "Si", "Si", "Si", "Si", "Si", "Pd", "Pd", "Pd", "Pd", "Pd", "Pd", "Pd", "Pd", "Si", "Si", "Si", "Si", "Si", "Si", "Si", "Si", "Pd", "Pd", "Pd", "Pd", "Pd", "Pd", "Pd", "Pd", "Si", "Si", "Si", "Si", "Si", "Si", "Si", "Si", "Pd", "Pd", "Pd", "Pd", "Pd", "Pd", "Pd", "Pd", "Si", "Si", "Si", "Si", "Si", "Si", "Si", "Si"], "cartesian_positions_angstrom": [[-12.509, 1.054, -15.348], [-9.187, 1.057, -15.369], [-10.848, 4.888, -15.362], [-7.547, 4.864, -15.285], [-1.054, 4.86, -15.264], [-4.302, 4.855, -15.2], [-2.662, 1.046, -15.192], [-5.936, 1.051, -15.2], [-10.846, 2.565, -14.373], [-7.598, 2.57, -14.242], [-1.01, 2.569, -14.214], [-4.299, 2.52, -14.14], [-9.201, 5.679, -13.46], [-12.485, 5.683, -13.422], [-5.944, 5.604, -13.294], [-2.665, 5.605, -13.278], [-10.834, 4.19, -12.617], [-12.377, 1.845, -12.528], [-9.271, 1.83, -12.552], [-0.992, 4.149, -12.406], [-7.622, 4.155, -12.416], [-4.306, 4.09, -12.37], [-2.56, 1.792, -12.353], [-6.092, 1.792, -12.354], [-7.743, 0.306, -11.311], [-4.329, 0.427, -11.279], [-0.874, 0.353, -11.238], [-10.814, 0.243, -11.007], [-10.901, 3.086, -10.338], [-2.296, 2.961, -10.16], [-6.389, 2.949, -10.163], [-0.148, 4.506, -9.584], [-8.544, 4.506, -9.595], [-4.344, 4.6, -9.522], [-10.897, 1.641, -7.776], [-6.524, 1.612, -7.718], [-2.181, 1.619, -7.719], [-0.01, 0.098, -7.532], [-8.703, 0.094, -7.535], [-4.35, 0.133, -7.467], [-8.716, 4.62, -5.448], [-10.896, 3.076, -5.448], [-4.358, 4.62, -5.448], [-6.537, 3.076, -5.448], [0.0, 4.62, -5.448], [-2.179, 3.076, -5.448], [-8.716, 0.0, -3.269], [-10.896, 1.532, -3.269], [-4.358, 0.0, -3.269], [-6.537, 1.532, -3.269], [0.0, 0.0, -3.269], [-2.179, 1.532, -3.269], [-8.716, 4.62, -1.09], [-10.896, 3.076, -1.09], [-4.358, 4.62, -1.09], [-6.537, 3.076, -1.09], [0.0, 4.62, -1.09], [-2.179, 3.076, -1.09], [-8.716, 0.0, 1.09], [-10.896, 1.532, 1.09], [-4.358, 0.0, 1.09], [-6.537, 1.532, 1.09], [0.0, 0.0, 1.09], [-2.179, 1.532, 1.09], [-8.716, 4.62, 3.269], [-10.896, 3.076, 3.269], [-4.358, 4.62, 3.269], [-6.537, 3.076, 3.269], [0.0, 4.62, 3.269], [-2.179, 3.076, 3.269], [-8.716, 0.0, 5.448], [-10.896, 1.532, 5.448], [-4.358, 0.0, 5.448], [-6.537, 1.532, 5.448], [0.0, 0.0, 5.448], [-2.179, 1.532, 5.448], [-4.378, 4.539, 7.527], [-13.057, 4.526, 7.52], [-2.184, 3.081, 7.607], [-6.595, 3.07, 7.653], [-10.849, 3.039, 7.68], [-8.727, 4.653, 7.688], [-0.057, 0.072, 9.483], [-4.293, 0.061, 9.518], [-2.173, 1.622, 9.837], [-6.464, 1.534, 9.884], [-10.957, 1.498, 9.918], [-8.734, 6.106, 9.971], [-0.345, 4.846, 11.769], [-3.875, 4.828, 11.766], [-8.697, 4.052, 11.854], [-8.117, 1.421, 12.155], [-5.601, 1.716, 12.5], [-11.655, 1.706, 12.538], [-2.119, 1.818, 12.58], [-5.455, 5.657, 13.766], [-2.12, 5.589, 13.677], [-11.819, 5.606, 13.763], [-0.31, 3.14, 13.722], [-3.927, 3.152, 13.742], [-10.191, 3.202, 13.905], [-7.02, 3.293, 13.941], [-8.667, 5.581, 13.978], [-7.1, 1.005, 14.689], [-0.421, 0.897, 14.618], [-10.235, 0.962, 14.736], [-3.79, 0.917, 14.64], [-2.112, 3.943, 15.491], [-5.428, 4.007, 15.611], [-11.85, 3.971, 15.583], [-8.632, 3.994, 15.733], [-2.103, 0.118, 16.478], [-5.386, 0.134, 16.579], [-11.917, 0.122, 16.575], [-3.75, 2.475, 16.56], [-0.469, 2.472, 16.548], [-8.634, 0.15, 16.7], [-7.004, 2.465, 16.695], [-10.28, 2.464, 16.689], [-3.724, 4.775, 17.543], [-6.987, 4.791, 17.653], [-10.297, 4.791, 17.642], [-0.498, 4.763, 17.545], [-2.11, 1.682, 18.385], [-5.342, 1.693, 18.464], [-8.636, 1.714, 18.54], [-11.948, 1.696, 18.455], [-2.118, 5.552, 19.421], [-5.327, 5.546, 19.459], [-8.639, 5.535, 19.488], [-11.954, 5.543, 19.444], [-3.71, 3.206, 19.451], [-6.967, 3.209, 19.512], [-10.31, 3.207, 19.503], [-0.51, 3.206, 19.449], [-3.714, 0.923, 20.461], [-6.969, 0.892, 20.475], [-10.304, 0.89, 20.465], [-0.513, 0.913, 20.446], [-2.126, 3.992, 21.333], [-5.328, 3.983, 21.349], [-8.628, 3.959, 21.344], [-11.958, 3.97, 21.327], [-2.13, 0.121, 22.348], [-5.331, 0.123, 22.347], [-8.624, 0.132, 22.296], [-11.956, 0.128, 22.295], [-3.724, 2.466, 22.372], [-6.968, 2.461, 22.344], [-10.298, 2.461, 22.322], [-0.516, 2.462, 22.339], [-3.731, 4.757, 23.404], [-6.974, 4.773, 23.326], [-10.292, 4.79, 23.275], [-0.51, 4.761, 23.338], [-2.127, 1.67, 24.264], [-5.344, 1.671, 24.252], [-8.624, 1.711, 24.165], [-11.945, 1.702, 24.176]]}, "structure_relaxed_in_r2scan": {"lattice_angstrom": [[0.0, 6.152, 0.0], [-13.075, 0.0, 0.0], [0.57, -1.686, 40.459]], "species": ["Pd", "Pd", "Pd", "Pd", "Pd", "Pd", "Pd", "Pd", "Si", "Si", "Si", "Si", "Si", "Si", "Si", "Si", "Pd", "Pd", "Pd", "Pd", "Pd", "Pd", "Pd", "Pd", "Al", "Ga", "Ga", "Sb", "Al", "Al", "Al", "Sb", "Sb", "Sb", "Sb", "Sb", "Sb", "Ga", "Ga", "Ga", "Sb", "Al", "Sb", "Al", "Sb", "Al", "Ga", "Sb", "Ga", "Sb", "Ga", "Sb", "Sb", "Al", "Sb", "Al", "Sb", "Al", "Ga", "Sb", "Ga", "Sb", "Ga", "Sb", "Sb", "Al", "Sb", "Al", "Sb", "Al", "Ga", "Sb", "Ga", "Sb", "Ga", "Sb", "Sb", "Sb", "Al", "Al", "Al", "Sb", "Ga", "Ga", "Sb", "Sb", "Sb", "Ga", "Sb", "Sb", "Sb", "Pd", "Al", "Al", "Al", "Pd", "Pd", "Pd", "Pd", "Pd", "Pd", "Pd", "Pd", "Si", "Si", "Si", "Si", "Si", "Si", "Si", "Si", "Pd", "Pd", "Pd", "Pd", "Pd", "Pd", "Pd", "Pd", "Si", "Si", "Si", "Si", "Si", "Si", "Si", "Si", "Pd", "Pd", "Pd", "Pd", "Pd", "Pd", "Pd", "Pd", "Si", "Si", "Si", "Si", "Si", "Si", "Si", "Si", "Pd", "Pd", "Pd", "Pd", "Pd", "Pd", "Pd", "Pd", "Si", "Si", "Si", "Si", "Si", "Si", "Si", "Si"], "cartesian_positions_angstrom": [[-12.518, 1.092, -15.358], [-9.177, 1.09, -15.369], [-10.858, 4.895, -15.368], [-7.535, 4.881, -15.269], [-1.066, 4.879, -15.242], [-4.316, 4.876, -15.18], [-2.65, 1.096, -15.216], [-5.963, 1.1, -15.222], [-10.846, 2.578, -14.357], [-7.615, 2.591, -14.187], [-0.995, 2.583, -14.163], [-4.31, 2.534, -14.116], [-9.188, 5.698, -13.464], [-12.494, 5.706, -13.433], [-5.966, 5.632, -13.296], [-2.67, 5.638, -13.288], [-10.835, 4.234, -12.641], [-12.34, 1.865, -12.512], [-9.313, 1.849, -12.53], [-0.993, 4.179, -12.387], [-7.635, 4.171, -12.373], [-4.317, 4.145, -12.372], [-2.608, 1.82, -12.36], [-6.058, 1.823, -12.349], [-7.739, 0.337, -11.329], [-4.337, 0.417, -11.256], [-0.881, 0.392, -11.261], [-10.823, 0.254, -10.972], [-10.878, 3.178, -10.344], [-2.288, 2.888, -10.125], [-6.386, 2.886, -10.115], [-0.179, 4.474, -9.623], [-8.496, 4.462, -9.605], [-4.338, 4.538, -9.553], [-10.889, 1.622, -7.818], [-6.512, 1.587, -7.686], [-2.19, 1.591, -7.69], [-0.011, 0.089, -7.55], [-8.691, 0.082, -7.548], [-4.35, 0.102, -7.481], [-8.716, 4.62, -5.448], [-10.896, 3.076, -5.448], [-4.358, 4.62, -5.448], [-6.537, 3.076, -5.448], [0.0, 4.62, -5.448], [-2.179, 3.076, -5.448], [-8.716, 0.0, -3.269], [-10.896, 1.532, -3.269], [-4.358, 0.0, -3.269], [-6.537, 1.532, -3.269], [0.0, 0.0, -3.269], [-2.179, 1.532, -3.269], [-8.716, 4.62, -1.09], [-10.896, 3.076, -1.09], [-4.358, 4.62, -1.09], [-6.537, 3.076, -1.09], [0.0, 4.62, -1.09], [-2.179, 3.076, -1.09], [-8.716, 0.0, 1.09], [-10.896, 1.532, 1.09], [-4.358, 0.0, 1.09], [-6.537, 1.532, 1.09], [0.0, 0.0, 1.09], [-2.179, 1.532, 1.09], [-8.716, 4.62, 3.269], [-10.896, 3.076, 3.269], [-4.358, 4.62, 3.269], [-6.537, 3.076, 3.269], [0.0, 4.62, 3.269], [-2.179, 3.076, 3.269], [-8.716, 0.0, 5.448], [-10.896, 1.532, 5.448], [-4.358, 0.0, 5.448], [-6.537, 1.532, 5.448], [0.0, 0.0, 5.448], [-2.179, 1.532, 5.448], [-4.359, 4.507, 7.505], [-13.057, 4.496, 7.505], [-2.174, 3.035, 7.631], [-6.595, 3.069, 7.662], [-10.834, 3.032, 7.702], [-8.716, 4.685, 7.719], [-0.05, 0.026, 9.455], [-4.305, 0.002, 9.492], [-2.175, 1.534, 9.858], [-6.397, 1.536, 9.874], [-10.984, 1.456, 9.915], [-8.729, 6.095, 10.052], [-0.296, 4.83, 11.799], [-3.936, 4.807, 11.789], [-8.768, 3.967, 11.844], [-7.948, 1.366, 12.108], [-5.535, 1.758, 12.516], [-11.642, 1.713, 12.553], [-2.111, 1.853, 12.611], [-5.485, 5.673, 13.761], [-2.118, 5.608, 13.654], [-11.807, 5.628, 13.773], [-0.296, 3.144, 13.763], [-3.912, 3.166, 13.797], [-10.256, 3.224, 13.947], [-7.025, 3.296, 13.92], [-8.686, 5.596, 13.911], [-7.124, 1.026, 14.652], [-0.425, 0.9, 14.606], [-10.231, 0.979, 14.746], [-3.796, 0.913, 14.628], [-2.103, 3.956, 15.454], [-5.445, 4.006, 15.608], [-11.869, 3.985, 15.618], [-8.633, 4.023, 15.674], [-2.095, 0.087, 16.46], [-5.419, 0.15, 16.535], [-11.927, 0.145, 16.554], [-3.714, 2.495, 16.564], [-0.52, 2.487, 16.557], [-8.617, 0.144, 16.661], [-7.056, 2.498, 16.694], [-10.233, 2.502, 16.702], [-3.747, 4.814, 17.57], [-6.986, 4.811, 17.679], [-10.296, 4.833, 17.662], [-0.493, 4.786, 17.591], [-2.112, 1.721, 18.359], [-5.353, 1.713, 18.402], [-8.638, 1.744, 18.519], [-11.957, 1.727, 18.399], [-2.129, 5.593, 19.415], [-5.327, 5.584, 19.455], [-8.643, 5.571, 19.469], [-11.949, 5.592, 19.446], [-3.739, 3.216, 19.458], [-6.946, 3.216, 19.526], [-10.34, 3.214, 19.504], [-0.494, 3.217, 19.485], [-3.727, 0.936, 20.479], [-6.973, 0.895, 20.5], [-10.294, 0.904, 20.495], [-0.508, 0.918, 20.468], [-2.131, 4.008, 21.29], [-5.329, 3.989, 21.328], [-8.625, 3.969, 21.292], [-11.96, 3.975, 21.307], [-2.142, 0.122, 22.331], [-5.324, 0.128, 22.338], [-8.636, 0.128, 22.297], [-11.944, 0.131, 22.284], [-3.709, 2.512, 22.358], [-6.975, 2.499, 22.336], [-10.282, 2.508, 22.33], [-0.54, 2.502, 22.327], [-3.734, 4.784, 23.436], [-6.977, 4.798, 23.344], [-10.288, 4.818, 23.307], [-0.509, 4.791, 23.361], [-2.129, 1.707, 24.226], [-5.342, 1.708, 24.207], [-8.606, 1.735, 24.147], [-11.962, 1.733, 24.138]]}}, {"contact_face": "(110)", "contact_strains_percent": [0.4, -0.4], "area_angstrom2": 80.4, "formula": "Al18Ga18Pd37Sb36Si30", "electron_barrier_eV": 0.61, "hole_barrier_eV": 0.24, "interface_energy_J_per_m2": 0.38, "k_mesh": [4, 2, 1], "largest_force_eV_per_angstrom": 0.091, "relaxation_settled": true, "thickest_mixed_layer_angstrom": 1.9, "contact_atoms": 67, "contact_atoms_over_3.6_angstrom_from_the_semiconductors": 34, "structure_from_the_learned_potential": {"lattice_angstrom": [[0.0, 6.152, 0.0], [-13.075, 0.0, 0.0], [6.297, -0.254, 37.923]], "species": ["Pd", "Pd", "Pd", "Pd", "Si", "Si", "Si", "Si", "Pd", "Pd", "Pd", "Pd", "Si", "Si", "Si", "Ga", "Pd", "Pd", "Pd", "Pd", "Ga", "Sb", "Sb", "Ga", "Sb", "Sb", "Al", "Al", "Sb", "Sb", "Al", "Ga", "Sb", "Ga", "Sb", "Sb", "Ga", "Sb", "Al", "Sb", "Al", "Sb", "Al", "Ga", "Sb", "Ga", "Sb", "Ga", "Sb", "Sb", "Al", "Sb", "Al", "Sb", "Al", "Ga", "Sb", "Ga", "Sb", "Ga", "Sb", "Sb", "Al", "Sb", "Al", "Sb", "Al", "Ga", "Sb", "Ga", "Sb", "Ga", "Sb", "Sb", "Sb", "Sb", "Al", "Al", "Al", "Ga", "Ga", "Sb", "Ga", "Sb", "Sb", "Pd", "Sb", "Sb", "Sb", "Al", "Al", "Pd", "Pd", "Pd", "Pd", "Al", "Si", "Si", "Si", "Pd", "Pd", "Pd", "Pd", "Si", "Si", "Si", "Si", "Pd", "Pd", "Pd", "Pd", "Si", "Si", "Si", "Si", "Pd", "Pd", "Pd", "Pd", "Si", "Si", "Si", "Si", "Pd", "Pd", "Pd", "Pd", "Si", "Si", "Si", "Si", "Pd", "Pd", "Pd", "Pd", "Si", "Si", "Si", "Si"], "cartesian_positions_angstrom": [[-10.709, 0.084, -16.05], [-4.165, 0.091, -16.066], [-7.512, 3.093, -15.977], [-0.913, 3.166, -16.042], [-1.738, 0.839, -15.566], [-8.346, 0.778, -15.264], [-12.284, 1.677, -15.08], [-5.752, 1.685, -14.948], [-6.536, 5.522, -14.634], [-0.001, 5.544, -14.701], [-3.347, 2.422, -14.704], [-9.941, 2.387, -14.452], [-4.116, 4.738, -14.135], [-10.637, 4.8, -13.992], [-1.659, 3.946, -13.754], [-8.081, 3.828, -13.39], [-12.391, 3.289, -13.284], [-2.388, 0.011, -13.285], [-5.695, 3.263, -13.206], [-8.917, -0.014, -12.893], [-12.924, 5.86, -12.115], [-10.92, 1.516, -11.914], [-1.528, 2.076, -11.941], [-4.507, 5.936, -11.918], [-6.719, 1.249, -11.868], [-8.744, 4.772, -10.142], [-6.685, 3.058, -9.862], [-10.814, 3.142, -9.762], [-4.417, 4.498, -9.724], [-13.023, 4.668, -9.71], [-2.135, 3.188, -9.613], [-8.701, 6.067, -7.734], [-6.589, 1.552, -7.639], [-4.422, 6.157, -7.626], [-10.821, 1.553, -7.617], [-2.189, 1.489, -7.596], [-13.018, 0.076, -7.579], [-8.716, 4.62, -5.448], [-10.896, 3.076, -5.448], [-4.358, 4.62, -5.448], [-6.537, 3.076, -5.448], [0.0, 4.62, -5.448], [-2.179, 3.076, -5.448], [-8.716, 0.0, -3.269], [-10.896, 1.532, -3.269], [-4.358, 0.0, -3.269], [-6.537, 1.532, -3.269], [0.0, 0.0, -3.269], [-2.179, 1.532, -3.269], [-8.716, 4.62, -1.09], [-10.896, 3.076, -1.09], [-4.358, 4.62, -1.09], [-6.537, 3.076, -1.09], [0.0, 4.62, -1.09], [-2.179, 3.076, -1.09], [-8.716, 0.0, 1.09], [-10.896, 1.532, 1.09], [-4.358, 0.0, 1.09], [-6.537, 1.532, 1.09], [0.0, 0.0, 1.09], [-2.179, 1.532, 1.09], [-8.716, 4.62, 3.269], [-10.896, 3.076, 3.269], [-4.358, 4.62, 3.269], [-6.537, 3.076, 3.269], [0.0, 4.62, 3.269], [-2.179, 3.076, 3.269], [-8.716, 0.0, 5.448], [-10.896, 1.532, 5.448], [-4.358, 0.0, 5.448], [-6.537, 1.532, 5.448], [0.0, 0.0, 5.448], [-2.179, 1.532, 5.448], [-8.685, 4.582, 7.576], [-4.41, 4.596, 7.605], [-0.007, 4.578, 7.605], [-2.223, 3.102, 7.608], [-10.865, 3.058, 7.647], [-6.556, 2.994, 7.704], [-0.026, 0.133, 9.622], [-4.45, 0.103, 9.668], [-10.822, 1.452, 9.801], [-8.614, 6.037, 9.791], [-2.199, 1.67, 9.846], [-6.575, 1.647, 10.065], [-4.124, 1.974, 11.721], [-8.49, 4.299, 11.845], [-0.256, 5.027, 11.962], [-4.724, 4.628, 11.894], [-10.635, 2.693, 12.158], [-2.266, 3.327, 12.515], [-6.472, 2.847, 13.072], [-9.631, -0.04, 13.357], [-2.907, 6.0, 13.34], [-12.851, 2.874, 13.409], [-7.266, 0.511, 13.564], [-0.581, 0.651, 13.816], [-4.665, 1.449, 14.031], [-11.208, 1.412, 14.312], [-5.42, 5.247, 14.596], [-11.984, 5.263, 14.843], [-2.224, 2.197, 14.776], [-8.809, 2.205, 14.755], [-9.59, 4.522, 15.102], [-3.039, 4.481, 15.161], [-7.014, 3.622, 15.408], [-0.51, 3.664, 15.694], [-1.354, 5.982, 16.128], [-4.632, 2.894, 16.098], [-7.837, 5.943, 16.101], [-11.166, 2.928, 16.224], [-5.444, 0.562, 16.524], [-11.999, 0.599, 16.712], [-2.941, 1.425, 17.112], [-9.416, 1.406, 17.017], [-3.738, 5.238, 17.55], [-10.27, 5.26, 17.579], [-0.518, 2.16, 17.642], [-7.024, 2.169, 17.488], [-1.338, 4.512, 18.124], [-7.83, 4.47, 18.015], [-5.317, 3.638, 18.468], [-11.878, 3.674, 18.558], [-6.133, 5.985, 18.948], [-12.681, 5.981, 19.091], [-2.9, 2.908, 19.084], [-9.437, 2.905, 18.97], [-3.71, 0.559, 19.539], [-10.249, 0.603, 19.511], [-1.213, 1.394, 20.028], [-7.71, 1.425, 19.908], [-2.009, 5.239, 20.565], [-8.532, 5.238, 20.393], [-11.844, 2.179, 20.497], [-5.302, 2.171, 20.452], [-12.707, 4.476, 21.05], [-6.108, 4.499, 20.912], [-3.598, 3.62, 21.522], [-10.121, 3.672, 21.354]]}, "structure_relaxed_in_r2scan": {"lattice_angstrom": [[0.0, 6.152, 0.0], [-13.075, 0.0, 0.0], [6.4, -0.222, 37.988]], "species": ["Pd", "Pd", "Pd", "Pd", "Si", "Si", "Si", "Si", "Pd", "Pd", "Pd", "Pd", "Si", "Si", "Si", "Ga", "Pd", "Pd", "Pd", "Pd", "Ga", "Sb", "Sb", "Ga", "Sb", "Sb", "Al", "Al", "Sb", "Sb", "Al", "Ga", "Sb", "Ga", "Sb", "Sb", "Ga", "Sb", "Al", "Sb", "Al", "Sb", "Al", "Ga", "Sb", "Ga", "Sb", "Ga", "Sb", "Sb", "Al", "Sb", "Al", "Sb", "Al", "Ga", "Sb", "Ga", "Sb", "Ga", "Sb", "Sb", "Al", "Sb", "Al", "Sb", "Al", "Ga", "Sb", "Ga", "Sb", "Ga", "Sb", "Sb", "Sb", "Sb", "Al", "Al", "Al", "Ga", "Ga", "Sb", "Ga", "Sb", "Sb", "Pd", "Sb", "Sb", "Sb", "Al", "Al", "Pd", "Pd", "Pd", "Pd", "Al", "Si", "Si", "Si", "Pd", "Pd", "Pd", "Pd", "Si", "Si", "Si", "Si", "Pd", "Pd", "Pd", "Pd", "Si", "Si", "Si", "Si", "Pd", "Pd", "Pd", "Pd", "Si", "Si", "Si", "Si", "Pd", "Pd", "Pd", "Pd", "Si", "Si", "Si", "Si", "Pd", "Pd", "Pd", "Pd", "Si", "Si", "Si", "Si"], "cartesian_positions_angstrom": [[-10.699, 0.038, -16.053], [-4.155, 0.059, -16.042], [-7.546, 3.052, -16.016], [-0.924, 3.141, -16.07], [-1.736, 0.799, -15.605], [-8.376, 0.742, -15.258], [-12.253, 1.674, -15.123], [-5.738, 1.67, -15.011], [-6.527, 5.534, -14.614], [0.028, 5.561, -14.688], [-3.317, 2.436, -14.705], [-9.934, 2.388, -14.424], [-4.121, 4.721, -14.119], [-10.612, 4.795, -13.965], [-1.621, 3.947, -13.787], [-8.042, 3.81, -13.454], [-12.382, 3.268, -13.297], [-2.391, -0.001, -13.32], [-5.678, 3.209, -13.247], [-8.858, -0.034, -12.865], [-12.913, 5.896, -12.122], [-10.881, 1.508, -11.92], [-1.576, 2.095, -11.97], [-4.518, 5.956, -11.928], [-6.709, 1.275, -11.819], [-8.755, 4.772, -10.102], [-6.714, 3.04, -9.789], [-10.839, 3.146, -9.776], [-4.449, 4.506, -9.726], [-13.041, 4.683, -9.718], [-2.157, 3.191, -9.627], [-8.719, 6.068, -7.72], [-6.589, 1.522, -7.601], [-4.413, 6.152, -7.622], [-10.834, 1.557, -7.627], [-2.191, 1.494, -7.6], [-13.024, 0.074, -7.578], [-8.716, 4.62, -5.448], [-10.896, 3.076, -5.448], [-4.358, 4.62, -5.448], [-6.537, 3.076, -5.448], [0.0, 4.62, -5.448], [-2.179, 3.076, -5.448], [-8.716, 0.0, -3.269], [-10.896, 1.532, -3.269], [-4.358, 0.0, -3.269], [-6.537, 1.532, -3.269], [0.0, 0.0, -3.269], [-2.179, 1.532, -3.269], [-8.716, 4.62, -1.09], [-10.896, 3.076, -1.09], [-4.358, 4.62, -1.09], [-6.537, 3.076, -1.09], [0.0, 4.62, -1.09], [-2.179, 3.076, -1.09], [-8.716, 0.0, 1.09], [-10.896, 1.532, 1.09], [-4.358, 0.0, 1.09], [-6.537, 1.532, 1.09], [0.0, 0.0, 1.09], [-2.179, 1.532, 1.09], [-8.716, 4.62, 3.269], [-10.896, 3.076, 3.269], [-4.358, 4.62, 3.269], [-6.537, 3.076, 3.269], [0.0, 4.62, 3.269], [-2.179, 3.076, 3.269], [-8.716, 0.0, 5.448], [-10.896, 1.532, 5.448], [-4.358, 0.0, 5.448], [-6.537, 1.532, 5.448], [0.0, 0.0, 5.448], [-2.179, 1.532, 5.448], [-8.679, 4.579, 7.555], [-4.39, 4.615, 7.621], [0.007, 4.572, 7.596], [-2.21, 3.096, 7.613], [-10.852, 3.049, 7.653], [-6.531, 3.007, 7.689], [-0.012, 0.11, 9.619], [-4.421, 0.094, 9.717], [-10.794, 1.414, 9.79], [-8.574, 6.01, 9.768], [-2.168, 1.655, 9.833], [-6.563, 1.64, 10.01], [-4.116, 1.967, 11.695], [-8.571, 4.288, 11.832], [-0.247, 5.048, 11.986], [-4.748, 4.616, 11.921], [-10.686, 2.685, 12.124], [-2.267, 3.332, 12.462], [-6.551, 2.841, 13.069], [-9.673, -0.057, 13.359], [-2.928, 6.022, 13.336], [-12.872, 2.881, 13.426], [-7.322, 0.527, 13.592], [-0.638, 0.671, 13.823], [-4.708, 1.473, 13.989], [-11.227, 1.412, 14.283], [-5.465, 5.278, 14.572], [-12.036, 5.297, 14.836], [-2.281, 2.234, 14.755], [-8.854, 2.242, 14.71], [-9.634, 4.536, 15.121], [-3.104, 4.494, 15.146], [-7.033, 3.618, 15.398], [-0.542, 3.654, 15.704], [-1.394, 5.976, 16.128], [-4.685, 2.882, 16.075], [-7.859, 5.935, 16.115], [-11.214, 2.926, 16.187], [-5.477, 0.564, 16.514], [-12.038, 0.579, 16.741], [-2.941, 1.456, 17.118], [-9.421, 1.432, 16.965], [-3.75, 5.25, 17.54], [-10.262, 5.267, 17.609], [-0.524, 2.183, 17.694], [-7.038, 2.187, 17.513], [-1.383, 4.541, 18.166], [-7.841, 4.469, 18.017], [-5.265, 3.603, 18.457], [-11.838, 3.655, 18.551], [-6.121, 5.955, 18.925], [-12.663, 5.952, 19.104], [-2.879, 2.879, 19.142], [-9.436, 2.871, 18.972], [-3.72, 0.52, 19.579], [-10.258, 0.582, 19.562], [-1.163, 1.396, 20.057], [-7.637, 1.455, 19.906], [-1.943, 5.253, 20.584], [-8.494, 5.26, 20.361], [-11.809, 2.187, 20.512], [-5.259, 2.185, 20.479], [-12.652, 4.51, 21.132], [-6.069, 4.543, 20.95], [-3.523, 3.614, 21.57], [-10.027, 3.652, 21.365]]}}, {"contact_face": "(101)", "contact_strains_percent": [-0.0, -6.3], "area_angstrom2": 107.2, "formula": "Al30Ga24Pd65Sb52Si53", "electron_barrier_eV": 0.54, "hole_barrier_eV": 0.31, "interface_energy_J_per_m2": 0.44, "rough_electron_barriers_at_the_semiconductors_upper_and_lower_faces_from_the_field_in_its_middle_eV": [0.64, 0.44], "k_mesh": [4, 2, 1], "largest_force_eV_per_angstrom": 0.09, "relaxation_settled": true, "thickest_mixed_layer_angstrom": 1.6, "contact_atoms": 118, "contact_atoms_over_3.6_angstrom_from_the_semiconductors": 75, "structure_from_the_learned_potential": {"lattice_angstrom": [[-8.716, 0.0, 0.0], [-4.358, -12.304, 0.0], [1.146, -0.372, 44.084]], "species": ["Si", "Si", "Si", "Si", "Si", "Si", "Si", "Si", "Pd", "Pd", "Pd", "Pd", "Pd", "Pd", "Pd", "Pd", "Pd", "Pd", "Pd", "Pd", "Pd", "Pd", "Pd", "Pd", "Si", "Si", "Si", "Si", "Al", "Al", "Sb", "Al", "Sb", "Al", "Sb", "Pd", "Pd", "Sb", "Sb", "Sb", "Ga", "Ga", "Ga", "Sb", "Sb", "Ga", "Al", "Sb", "Al", "Sb", "Sb", "Al", "Sb", "Al", "Sb", "Sb", "Ga", "Ga", "Sb", "Ga", "Ga", "Sb", "Sb", "Al", "Sb", "Al", "Sb", "Al", "Sb", "Al", "Ga", "Sb", "Ga", "Sb", "Ga", "Sb", "Ga", "Sb", "Sb", "Al", "Sb", "Al", "Sb", "Al", "Sb", "Al", "Ga", "Sb", "Ga", "Sb", "Ga", "Sb", "Ga", "Sb", "Sb", "Al", "Sb", "Al", "Sb", "Al", "Sb", "Al", "Ga", "Sb", "Ga", "Sb", "Ga", "Sb", "Ga", "Sb", "Sb", "Sb", "Sb", "Al", "Sb", "Al", "Al", "Al", "Ga", "Ga", "Ga", "Sb", "Ga", "Sb", "Sb", "Sb", "Sb", "Sb", "Sb", "Sb", "Pd", "Al", "Al", "Al", "Al", "Pd", "Si", "Pd", "Pd", "Al", "Al", "Pd", "Pd", "Pd", "Pd", "Pd", "Pd", "Pd", "Pd", "Pd", "Pd", "Si", "Pd", "Si", "Si", "Si", "Si", "Si", "Si", "Si", "Si", "Si", "Si", "Si", "Si", "Si", "Si", "Si", "Pd", "Pd", "Pd", "Pd", "Pd", "Pd", "Pd", "Pd", "Pd", "Pd", "Pd", "Pd", "Pd", "Pd", "Pd", "Pd", "Si", "Si", "Si", "Si", "Si", "Si", "Si", "Si", "Si", "Si", "Si", "Si", "Si", "Si", "Si", "Si", "Pd", "Pd", "Pd", "Pd", "Pd", "Pd", "Pd", "Pd", "Pd", "Pd", "Pd", "Pd", "Pd", "Pd", "Pd", "Pd", "Si", "Si", "Si", "Si", "Si", "Si", "Si", "Si"], "cartesian_positions_angstrom": [[-10.273, -8.837, -18.71], [-2.683, -5.726, -18.648], [-9.24, -11.942, -18.604], [-3.817, -2.679, -18.514], [-5.922, -10.604, -18.119], [-8.221, -4.479, -18.086], [-7.044, -7.627, -18.077], [-9.238, -1.399, -18.011], [-9.237, -6.686, -17.953], [-6.022, -3.551, -17.85], [-3.718, -9.672, -17.886], [-2.714, -0.485, -17.8], [-4.832, -6.711, -17.855], [-8.155, -9.844, -17.808], [-7.003, -0.58, -17.769], [-1.677, -3.535, -17.736], [-7.104, -5.742, -16.373], [-5.895, -8.85, -16.329], [-4.802, -11.76, -16.306], [-10.282, -8.74, -16.265], [-2.544, -5.788, -16.194], [-8.213, -2.789, -16.117], [-9.227, -11.992, -16.081], [-3.952, -3.182, -16.013], [-5.968, -1.849, -15.9], [-11.347, -10.894, -15.967], [-3.701, -7.894, -15.858], [-4.811, -5.439, -15.626], [-7.009, -10.99, -15.411], [-1.696, -3.705, -14.941], [-8.855, -7.004, -14.701], [-6.592, -3.866, -14.535], [-0.636, -1.092, -14.275], [-9.467, -10.059, -14.276], [-3.646, -1.249, -14.162], [-7.235, -9.094, -13.838], [-6.177, -6.366, -13.844], [-4.6, -8.487, -13.532], [-2.168, -4.529, -12.251], [-10.844, -10.831, -12.078], [-8.714, -6.076, -12.053], [-4.375, -6.045, -12.021], [-4.409, -12.234, -11.941], [-6.59, -4.405, -11.915], [-6.645, -10.744, -11.873], [-4.367, -0.098, -11.716], [-2.139, -3.159, -9.917], [-8.715, -7.659, -9.887], [-10.877, -9.219, -9.898], [-4.321, -7.63, -9.835], [-8.755, -1.502, -9.797], [-6.517, -9.144, -9.768], [-4.319, -1.656, -9.648], [-6.58, -3.009, -9.652], [-10.892, -10.734, -7.675], [-2.16, -4.603, -7.661], [-8.747, -6.188, -7.651], [-4.327, -6.154, -7.624], [-6.535, -10.732, -7.627], [-4.363, -12.273, -7.606], [-8.71, -12.271, -7.588], [-6.554, -4.668, -7.597], [-8.716, -7.684, -5.448], [-10.896, -9.228, -5.448], [-4.358, -7.684, -5.448], [-6.537, -9.228, -5.448], [-4.358, -1.532, -5.448], [-6.537, -3.076, -5.448], [-8.716, -1.532, -5.448], [-2.179, -3.076, -5.448], [-8.716, -6.152, -3.269], [-10.896, -10.772, -3.269], [-4.358, -6.152, -3.269], [-6.537, -10.772, -3.269], [-4.358, 0.0, -3.269], [-6.537, -4.62, -3.269], [0.0, 0.0, -3.269], [-2.179, -4.62, -3.269], [-8.716, -7.684, -1.09], [-10.896, -9.228, -1.09], [-4.358, -7.684, -1.09], [-6.537, -9.228, -1.09], [-4.358, -1.532, -1.09], [-6.537, -3.076, -1.09], [-8.716, -1.532, -1.09], [-2.179, -3.076, -1.09], [-8.716, -6.152, 1.09], [-10.896, -10.772, 1.09], [-4.358, -6.152, 1.09], [-6.537, -10.772, 1.09], [-4.358, 0.0, 1.09], [-6.537, -4.62, 1.09], [0.0, 0.0, 1.09], [-2.179, -4.62, 1.09], [-8.716, -7.684, 3.269], [-10.896, -9.228, 3.269], [-4.358, -7.684, 3.269], [-6.537, -9.228, 3.269], [-4.358, -1.532, 3.269], [-6.537, -3.076, 3.269], [-8.716, -1.532, 3.269], [-2.179, -3.076, 3.269], [-8.716, -6.152, 5.448], [-10.896, -10.772, 5.448], [-4.358, -6.152, 5.448], [-6.537, -10.772, 5.448], [-4.358, 0.0, 5.448], [-6.537, -4.62, 5.448], [0.0, 0.0, 5.448], [-2.179, -4.62, 5.448], [-8.691, -1.628, 7.547], [-8.75, -7.724, 7.566], [-4.325, -1.575, 7.594], [-6.565, -9.199, 7.607], [-4.385, -7.647, 7.637], [-10.962, -9.225, 7.647], [-2.146, -3.137, 7.679], [-6.478, -3.131, 7.677], [-4.484, -12.254, 9.537], [-8.842, -12.239, 9.66], [-8.631, -6.197, 9.716], [-6.645, -10.714, 9.776], [-4.174, -6.065, 9.789], [-11.052, -10.733, 9.859], [-1.993, -4.544, 9.983], [-6.472, -4.586, 9.998], [-4.756, -1.444, 11.851], [-8.62, -8.02, 11.868], [-0.433, -1.148, 11.88], [-4.16, -7.661, 12.002], [-9.747, -3.744, 12.355], [-7.147, -2.907, 12.351], [-6.544, -9.904, 12.392], [-11.752, -10.316, 12.527], [-5.401, -5.277, 12.736], [-9.279, -10.464, 13.219], [-9.572, -5.929, 13.31], [-6.795, -0.445, 13.4], [-6.421, -7.662, 13.485], [-7.568, -12.281, 13.506], [-3.04, -2.826, 13.576], [-10.75, -8.032, 13.6], [-3.131, -5.258, 13.641], [-5.101, -11.464, 13.65], [-7.501, -4.861, 13.823], [-5.214, -3.905, 15.165], [-9.7, -4.013, 15.232], [-8.551, -7.136, 15.256], [-7.326, -10.272, 15.196], [-11.571, -10.474, 15.194], [-1.896, -1.188, 15.278], [-5.126, -9.474, 15.247], [-4.194, -7.283, 15.258], [-7.476, -2.857, 15.323], [-9.53, -11.764, 15.346], [-8.254, -0.52, 15.389], [-6.326, -6.198, 15.538], [-4.32, -1.716, 15.735], [-10.678, -8.214, 15.999], [-3.137, -5.006, 16.05], [-7.296, -11.98, 16.897], [-8.363, -8.923, 16.894], [-1.932, -2.769, 17.02], [-9.538, -5.763, 16.938], [-3.944, -10.792, 17.377], [-5.139, -7.674, 17.462], [-7.248, -1.499, 17.423], [-6.24, -4.515, 17.415], [-6.151, -9.876, 17.738], [-7.334, -6.731, 17.814], [-0.768, -0.597, 17.815], [-8.43, -3.65, 17.826], [-10.5, -9.844, 17.824], [-2.936, -6.756, 17.806], [-5.077, -0.546, 17.813], [-4.077, -3.566, 17.834], [-4.013, -8.921, 19.366], [-5.136, -5.811, 19.373], [-11.642, -11.997, 19.385], [-6.233, -2.726, 19.411], [-8.3, -8.938, 19.377], [-9.463, -5.819, 19.42], [-7.254, -11.965, 19.413], [-1.834, -2.743, 19.45], [-10.518, -8.033, 19.663], [-2.957, -4.91, 19.692], [-9.454, -11.083, 19.708], [-4.036, -1.812, 19.728], [-7.279, -6.733, 20.264], [-8.367, -3.643, 20.27], [-6.14, -9.838, 20.226], [-0.716, -0.584, 20.265], [-3.889, -10.613, 21.167], [-4.987, -7.524, 21.151], [-7.188, -1.366, 21.211], [-6.096, -4.444, 21.184], [-9.317, -9.361, 21.686], [-10.436, -6.246, 21.699], [-3.866, -0.128, 21.717], [-2.812, -3.187, 21.728], [-11.523, -8.441, 21.977], [-3.918, -5.356, 22.025], [-10.428, -11.532, 22.023], [-5.013, -2.277, 22.039], [-7.122, -8.463, 22.017], [-8.249, -5.325, 22.052], [-6.034, -11.518, 22.054], [-9.324, -2.278, 22.074], [-9.316, -7.513, 23.557], [-1.717, -4.405, 23.661], [-8.207, -10.631, 23.614], [-2.779, -1.398, 23.654], [-4.926, -7.528, 23.634], [-6.036, -4.446, 23.666], [-3.819, -10.598, 23.646], [-7.112, -1.359, 23.704], [-7.12, -6.621, 23.931], [-8.238, -3.516, 24.044], [-6.028, -9.692, 23.991], [-0.594, -0.46, 24.006], [-3.848, -5.346, 24.526], [-4.921, -2.282, 24.501], [-11.432, -8.399, 24.431], [-10.344, -11.523, 24.521]]}, "structure_relaxed_in_r2scan": {"lattice_angstrom": [[-8.716, 0.0, 0.0], [-4.358, -12.304, 0.0], [1.182, -0.352, 44.119]], "species": ["Si", "Si", "Si", "Si", "Si", "Si", "Si", "Si", "Pd", "Pd", "Pd", "Pd", "Pd", "Pd", "Pd", "Pd", "Pd", "Pd", "Pd", "Pd", "Pd", "Pd", "Pd", "Pd", "Si", "Si", "Si", "Si", "Al", "Al", "Sb", "Al", "Sb", "Al", "Sb", "Pd", "Pd", "Sb", "Sb", "Sb", "Ga", "Ga", "Ga", "Sb", "Sb", "Ga", "Al", "Sb", "Al", "Sb", "Sb", "Al", "Sb", "Al", "Sb", "Sb", "Ga", "Ga", "Sb", "Ga", "Ga", "Sb", "Sb", "Al", "Sb", "Al", "Sb", "Al", "Sb", "Al", "Ga", "Sb", "Ga", "Sb", "Ga", "Sb", "Ga", "Sb", "Sb", "Al", "Sb", "Al", "Sb", "Al", "Sb", "Al", "Ga", "Sb", "Ga", "Sb", "Ga", "Sb", "Ga", "Sb", "Sb", "Al", "Sb", "Al", "Sb", "Al", "Sb", "Al", "Ga", "Sb", "Ga", "Sb", "Ga", "Sb", "Ga", "Sb", "Sb", "Sb", "Sb", "Al", "Sb", "Al", "Al", "Al", "Ga", "Ga", "Ga", "Sb", "Ga", "Sb", "Sb", "Sb", "Sb", "Sb", "Sb", "Sb", "Pd", "Al", "Al", "Al", "Al", "Pd", "Si", "Pd", "Pd", "Al", "Al", "Pd", "Pd", "Pd", "Pd", "Pd", "Pd", "Pd", "Pd", "Pd", "Pd", "Si", "Pd", "Si", "Si", "Si", "Si", "Si", "Si", "Si", "Si", "Si", "Si", "Si", "Si", "Si", "Si", "Si", "Pd", "Pd", "Pd", "Pd", "Pd", "Pd", "Pd", "Pd", "Pd", "Pd", "Pd", "Pd", "Pd", "Pd", "Pd", "Pd", "Si", "Si", "Si", "Si", "Si", "Si", "Si", "Si", "Si", "Si", "Si", "Si", "Si", "Si", "Si", "Si", "Pd", "Pd", "Pd", "Pd", "Pd", "Pd", "Pd", "Pd", "Pd", "Pd", "Pd", "Pd", "Pd", "Pd", "Pd", "Pd", "Si", "Si", "Si", "Si", "Si", "Si", "Si", "Si"], "cartesian_positions_angstrom": [[-10.286, -8.839, -18.716], [-2.688, -5.749, -18.645], [-9.252, -11.936, -18.596], [-3.818, -2.698, -18.522], [-5.933, -10.602, -18.087], [-8.219, -4.483, -18.045], [-7.05, -7.632, -18.074], [-9.245, -1.396, -17.997], [-9.223, -6.687, -17.952], [-6.003, -3.58, -17.855], [-3.717, -9.706, -17.887], [-2.718, -0.47, -17.829], [-4.836, -6.715, -17.855], [-8.165, -9.838, -17.823], [-7.0, -0.556, -17.792], [-1.675, -3.533, -17.762], [-7.111, -5.767, -16.344], [-5.926, -8.853, -16.316], [-4.8, -11.773, -16.288], [-10.284, -8.712, -16.266], [-2.543, -5.812, -16.193], [-8.206, -2.759, -16.096], [-9.208, -12.0, -16.071], [-3.958, -3.229, -16.007], [-5.953, -1.849, -15.944], [-11.341, -10.893, -15.95], [-3.719, -7.934, -15.885], [-4.811, -5.457, -15.646], [-7.02, -10.984, -15.414], [-1.681, -3.738, -14.957], [-8.87, -6.98, -14.698], [-6.563, -3.864, -14.55], [-0.678, -1.087, -14.253], [-9.506, -10.046, -14.286], [-3.67, -1.287, -14.153], [-7.277, -9.096, -13.827], [-6.146, -6.349, -13.849], [-4.598, -8.473, -13.521], [-2.171, -4.506, -12.243], [-10.805, -10.85, -12.06], [-8.731, -6.067, -12.048], [-4.385, -6.027, -12.025], [-4.378, -12.23, -11.942], [-6.616, -4.385, -11.932], [-6.64, -10.76, -11.893], [-4.347, -0.129, -11.727], [-2.133, -3.158, -9.902], [-8.714, -7.644, -9.882], [-10.864, -9.228, -9.89], [-4.311, -7.621, -9.849], [-8.754, -1.488, -9.788], [-6.515, -9.141, -9.783], [-4.314, -1.659, -9.642], [-6.583, -3.01, -9.654], [-10.896, -10.748, -7.667], [-2.158, -4.618, -7.651], [-8.74, -6.182, -7.644], [-4.326, -6.157, -7.628], [-6.536, -10.736, -7.632], [-4.368, -12.275, -7.606], [-8.709, -12.271, -7.591], [-6.551, -4.673, -7.594], [-8.716, -7.684, -5.448], [-10.896, -9.228, -5.448], [-4.358, -7.684, -5.448], [-6.537, -9.228, -5.448], [-4.358, -1.532, -5.448], [-6.537, -3.076, -5.448], [-8.716, -1.532, -5.448], [-2.179, -3.076, -5.448], [-8.716, -6.152, -3.269], [-10.896, -10.772, -3.269], [-4.358, -6.152, -3.269], [-6.537, -10.772, -3.269], [-4.358, 0.0, -3.269], [-6.537, -4.62, -3.269], [0.0, 0.0, -3.269], [-2.179, -4.62, -3.269], [-8.716, -7.684, -1.09], [-10.896, -9.228, -1.09], [-4.358, -7.684, -1.09], [-6.537, -9.228, -1.09], [-4.358, -1.532, -1.09], [-6.537, -3.076, -1.09], [-8.716, -1.532, -1.09], [-2.179, -3.076, -1.09], [-8.716, -6.152, 1.09], [-10.896, -10.772, 1.09], [-4.358, -6.152, 1.09], [-6.537, -10.772, 1.09], [-4.358, 0.0, 1.09], [-6.537, -4.62, 1.09], [0.0, 0.0, 1.09], [-2.179, -4.62, 1.09], [-8.716, -7.684, 3.269], [-10.896, -9.228, 3.269], [-4.358, -7.684, 3.269], [-6.537, -9.228, 3.269], [-4.358, -1.532, 3.269], [-6.537, -3.076, 3.269], [-8.716, -1.532, 3.269], [-2.179, -3.076, 3.269], [-8.716, -6.152, 5.448], [-10.896, -10.772, 5.448], [-4.358, -6.152, 5.448], [-6.537, -10.772, 5.448], [-4.358, 0.0, 5.448], [-6.537, -4.62, 5.448], [0.0, 0.0, 5.448], [-2.179, -4.62, 5.448], [-8.711, -1.611, 7.535], [-8.742, -7.707, 7.573], [-4.333, -1.556, 7.6], [-6.557, -9.19, 7.607], [-4.381, -7.633, 7.632], [-10.955, -9.211, 7.645], [-2.156, -3.142, 7.684], [-6.496, -3.106, 7.647], [-4.491, -12.272, 9.55], [-8.857, -12.211, 9.665], [-8.64, -6.198, 9.74], [-6.645, -10.713, 9.778], [-4.181, -6.064, 9.796], [-11.081, -10.73, 9.851], [-1.999, -4.551, 9.982], [-6.477, -4.572, 9.924], [-4.774, -1.402, 11.868], [-8.638, -8.05, 11.841], [-0.446, -1.154, 11.887], [-4.192, -7.626, 12.019], [-9.732, -3.739, 12.357], [-7.122, -2.966, 12.25], [-6.512, -9.854, 12.377], [-11.769, -10.283, 12.516], [-5.378, -5.246, 12.783], [-9.296, -10.529, 13.159], [-9.553, -5.928, 13.306], [-6.853, -0.457, 13.367], [-6.479, -7.594, 13.454], [-7.522, -12.271, 13.513], [-3.024, -2.809, 13.578], [-10.741, -8.034, 13.596], [-3.115, -5.255, 13.666], [-5.102, -11.446, 13.643], [-7.502, -4.845, 13.815], [-5.235, -3.917, 15.238], [-9.697, -4.038, 15.264], [-8.563, -7.122, 15.264], [-7.341, -10.279, 15.174], [-11.583, -10.471, 15.211], [-1.917, -1.193, 15.304], [-5.14, -9.505, 15.294], [-4.209, -7.329, 15.245], [-7.508, -2.868, 15.341], [-9.528, -11.722, 15.266], [-8.267, -0.549, 15.373], [-6.312, -6.199, 15.521], [-4.394, -1.658, 15.658], [-10.678, -8.21, 15.988], [-3.153, -4.993, 16.053], [-7.296, -11.998, 16.904], [-8.33, -8.918, 16.887], [-1.92, -2.778, 17.038], [-9.536, -5.783, 16.964], [-3.932, -10.793, 17.401], [-5.132, -7.69, 17.473], [-7.245, -1.498, 17.49], [-6.212, -4.533, 17.469], [-6.156, -9.906, 17.738], [-7.32, -6.716, 17.816], [-0.754, -0.583, 17.826], [-8.407, -3.67, 17.839], [-10.486, -9.854, 17.797], [-2.937, -6.753, 17.809], [-5.062, -0.571, 17.807], [-4.058, -3.583, 17.883], [-4.009, -8.942, 19.38], [-5.135, -5.836, 19.422], [-11.635, -12.001, 19.401], [-6.239, -2.748, 19.449], [-8.305, -8.949, 19.378], [-9.464, -5.833, 19.453], [-7.259, -11.984, 19.437], [-1.834, -2.742, 19.471], [-10.523, -8.049, 19.639], [-2.956, -4.918, 19.684], [-9.452, -11.093, 19.689], [-4.042, -1.821, 19.714], [-7.289, -6.758, 20.267], [-8.39, -3.651, 20.281], [-6.155, -9.852, 20.232], [-0.72, -0.592, 20.263], [-3.871, -10.612, 21.193], [-4.955, -7.541, 21.177], [-7.163, -1.358, 21.235], [-6.081, -4.448, 21.218], [-9.289, -9.347, 21.717], [-10.427, -6.247, 21.745], [-3.847, -0.122, 21.761], [-2.793, -3.176, 21.773], [-11.51, -8.455, 21.985], [-3.916, -5.338, 22.036], [-10.412, -11.516, 22.031], [-4.998, -2.278, 22.052], [-7.093, -8.45, 22.048], [-8.225, -5.333, 22.063], [-6.005, -11.53, 22.076], [-9.308, -2.26, 22.091], [-9.316, -7.506, 23.576], [-1.711, -4.428, 23.67], [-8.201, -10.639, 23.621], [-2.787, -1.395, 23.68], [-4.924, -7.535, 23.658], [-6.043, -4.435, 23.697], [-3.817, -10.616, 23.678], [-7.108, -1.354, 23.717], [-7.119, -6.609, 23.955], [-8.242, -3.508, 24.05], [-6.02, -9.706, 24.005], [-0.593, -0.472, 24.014], [-3.848, -5.361, 24.537], [-4.928, -2.281, 24.533], [-11.429, -8.413, 24.454], [-10.334, -11.509, 24.524]]}}], "notes_on_the_results": {"notes": ["in 2 of its 4 cells the two crystals have mixed, so the interface isn't abrupt: the barrier there is that of the mixed layer found, and not of the contact's own crystal and face, and the interface energy includes the heat of that reaction, as far as this thin cell and short search let it go", "the search could add or remove atoms at the chemical potentials given, as if from a reservoir, and the interface energy includes what that gained; had the two crystals been their only source, with pure elements left over or the alloy's proportions shifted, the same cells would give 0.89 J/m², or less if those elements reacted in turn"]}, "run_times": ["structure search with the learned potential PET-MAD, 4 runs (139 to 224 atoms): 806 to 1,252 s each on 16 vCPUs (AMD EPYC).", "r²SCAN relaxation in our DFT code, 2 runs (218 to 224 atoms): 225 to 251 s each on 60 vCPUs (Intel Xeon).", "r²SCAN single point in our DFT code (218 atoms): 790 s on 60 vCPUs (Intel Xeon).", "r²SCAN relaxation in our DFT code, 2 runs (139 to 159 atoms): 202 to 229 s each on 16 vCPUs (AMD EPYC).", "r²SCAN single point in our DFT code, 2 runs (139 to 159 atoms): 168 to 183 s each on 16 vCPUs (AMD EPYC).", "r²SCAN single point in our DFT code (224 atoms): 217 s on 60 vCPUs (Intel Xeon)."]}